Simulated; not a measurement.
{"formula": "MoO3", "space_group": "Pc", "property": "phonon spectrum", "method": {"name": "harmonic phonons by finite displacements in r²SCAN+rVV10", "program": "Our DFT code for the forces and phonopy 4.13 for the interpolation, with our own scripts for the force constants and sums", "known_error": "In our tests of r²SCAN, 11 of 136 crystals with a measured structure had an imaginary mode, and in 7 crystals whose lowest mode was at 20i to 73i cm⁻¹, VASP's lay within 9 cm⁻¹ of it."}, "notes": ["The force constants are from frozen waves at 8 distinct wavevectors, on a superlattice that is at least 9 Å across.", "The LO–TO splitting is from Born charges and ε∞ found by perturbation theory in our DFT code with r²SCAN.", "The zone's boundary is listed only where a wave doubles the cell.", "The dispersion's lines are in the reciprocal axes of the conventional cell, and run from Γ up to the wave that doubles the primitive cell. A point with * is interpolated, which is least sure for the lowest branches, and can make a real mode imaginary. At ζ = 0 the longitudinal modes have their shift for that direction. On a superlattice under 10 Å across, a low mode with * can be off by half or more, as one was in our test of HfVGe.", "A negative frequency is an imaginary one.", "Wavevectors q are in the reciprocal axes of the conventional cell.", "The remaining notes are on the crystal's structure and ground state.", "The gap in r²SCAN+rVV10 is typically 20 to 30% too narrow, by our tests."], "caution": "Some of these results are doubtful; see the notes after them.", "values": {"has_imaginary_modes": true, "most_imaginary_frequency_cm-1": -20, "most_imaginary_at": "q = (1/2, 0, 0)", "highest_frequency_cm-1": 1023, "optical_frequencies_at_gamma_cm-1": [46, 64, 81, 103, 104, 115, 136, 188, 197, 209, 211, 224, 236, 241, 247, 262, 278, 284, 293, 296, 306, 312, 315, 346, 361, 387, 390, 429, 431, 435, 444, 449, 463, 599, 602, 645, 662, 711, 731, 884, 894, 946, 987, 1006, 1021], "frequencies_at_zone_boundary_cm-1": {"q = (1/2, 0, 0)": [-20, 42, 46, 56, 73, 84, 99, 106, 110, 115, 171, 202, 212, 223, 224, 243, 244, 245, 263, 282, 284, 295, 297, 298, 305, 322, 354, 370, 381, 396, 429, 435, 435, 441, 451, 465, 596, 604, 650, 671, 723, 728, 883, 896, 978, 1010, 1012, 1021], "q = (0, 1/2, 0)": [58, 81, 109, 111, 123, 131, 136, 150, 153, 165, 167, 185, 194, 217, 222, 235, 250, 255, 261, 276, 310, 312, 321, 336, 339, 348, 363, 368, 385, 396, 396, 407, 427, 430, 436, 439, 668, 681, 685, 709, 820, 827, 906, 912, 957, 995, 1009, 1013], "q = (0, 1/2, 1/2)": [64, 64, 85, 85, 92, 92, 118, 118, 175, 175, 193, 193, 221, 221, 238, 238, 279, 279, 286, 286, 327, 327, 338, 338, 349, 349, 362, 362, 396, 396, 406, 406, 444, 444, 462, 462, 616, 616, 621, 621, 853, 853, 888, 888, 968, 968, 1005, 1005], "q = (1/2, 0, 1/2)": [65, 65, 91, 91, 107, 107, 122, 122, 179, 179, 186, 186, 221, 221, 236, 236, 263, 263, 270, 270, 308, 308, 314, 314, 345, 345, 353, 353, 407, 407, 412, 412, 423, 423, 453, 453, 654, 654, 666, 666, 851, 851, 880, 880, 979, 979, 1009, 1009], "q = (0, 0, 1/2)": [68, 68, 93, 93, 107, 107, 115, 115, 182, 182, 188, 188, 212, 212, 237, 237, 264, 264, 270, 270, 309, 309, 321, 321, 338, 338, 350, 350, 410, 410, 414, 414, 431, 431, 438, 438, 658, 658, 663, 663, 838, 838, 899, 899, 975, 975, 1010, 1010], "q = (1/2, 1/2, 1/2)": [71, 71, 84, 84, 86, 86, 120, 120, 172, 172, 197, 197, 226, 226, 235, 235, 276, 276, 288, 288, 327, 327, 338, 338, 348, 348, 364, 364, 394, 394, 407, 407, 443, 443, 464, 464, 616, 616, 622, 622, 859, 859, 879, 879, 971, 971, 1003, 1003], "q = (1/2, 1/2, 0)": [97, 98, 103, 104, 122, 125, 134, 136, 150, 161, 168, 181, 201, 216, 222, 234, 248, 258, 267, 268, 302, 312, 326, 338, 339, 349, 363, 368, 384, 393, 397, 408, 428, 430, 436, 439, 666, 682, 685, 711, 824, 828, 891, 905, 978, 988, 995, 1023]}, "dispersion_cm-1": {"(ζ, 0, 0)": {"ζ = 0": [0, 0, 0, 46, 64, 81, 104, 104, 115, 137, 188, 197, 209, 211, 225, 237, 241, 249, 262, 282, 284, 293, 296, 306, 312, 315, 353, 372, 387, 390, 429, 434, 435, 444, 449, 463, 599, 602, 651, 672, 718, 732, 884, 894, 987, 1006, 1008, 1022], "ζ = 1/4*": [-17, 24, 45, 53, 58, 83, 101, 106, 115, 125, 179, 197, 211, 222, 224, 240, 240, 247, 262, 282, 285, 291, 297, 305, 306, 320, 353, 372, 383, 394, 429, 434, 435, 442, 450, 464, 597, 603, 651, 672, 720, 730, 883, 895, 982, 1009, 1009, 1021], "ζ = 1/2": [-20, 42, 46, 56, 73, 84, 99, 106, 110, 115, 171, 202, 212, 223, 224, 243, 244, 245, 263, 282, 284, 295, 297, 298, 305, 322, 354, 370, 381, 396, 429, 435, 435, 441, 451, 465, 596, 604, 650, 671, 723, 728, 883, 896, 978, 1010, 1012, 1021]}, "(0, ζ, 0)": {"ζ = 0": [0, 0, 0, 48, 64, 81, 103, 104, 136, 153, 191, 209, 211, 214, 224, 236, 247, 252, 262, 278, 289, 296, 306, 311, 314, 346, 357, 361, 390, 391, 429, 431, 442, 446, 451, 464, 600, 645, 662, 711, 731, 838, 893, 946, 947, 997, 1009, 1021], "ζ = 1/8*": [-20, 41, 44, 62, 70, 92, 109, 113, 138, 151, 194, 200, 211, 222, 226, 240, 245, 253, 260, 275, 292, 296, 306, 315, 322, 348, 356, 362, 388, 390, 424, 427, 440, 446, 448, 461, 627, 650, 664, 710, 730, 838, 893, 943, 950, 997, 1008, 1020], "ζ = 1/4*": [12, 72, 78, 87, 98, 112, 120, 131, 138, 151, 179, 193, 211, 221, 229, 238, 247, 254, 264, 276, 295, 299, 312, 323, 333, 352, 358, 365, 385, 389, 415, 421, 433, 443, 445, 451, 652, 664, 693, 711, 733, 838, 895, 937, 953, 997, 1008, 1018], "ζ = 1/2": [58, 81, 109, 111, 123, 131, 136, 150, 153, 165, 167, 185, 194, 217, 222, 235, 250, 255, 261, 276, 310, 312, 321, 336, 339, 348, 363, 368, 385, 396, 396, 407, 427, 430, 436, 439, 668, 681, 685, 709, 820, 827, 906, 912, 957, 995, 1009, 1013]}, "(0, 0, ζ)": {"ζ = 0": [0, 0, 0, 46, 64, 81, 104, 104, 115, 137, 188, 197, 209, 211, 224, 238, 241, 262, 268, 283, 284, 293, 302, 312, 315, 346, 360, 387, 390, 390, 430, 435, 442, 444, 449, 463, 599, 602, 657, 710, 727, 884, 894, 897, 962, 987, 1006, 1021], "ζ = 1/8*": [-11, 18, 37, 49, 83, 93, 106, 116, 121, 130, 188, 194, 208, 216, 224, 238, 246, 264, 269, 282, 286, 291, 310, 318, 319, 345, 359, 383, 386, 393, 430, 431, 440, 440, 448, 462, 604, 606, 672, 708, 724, 881, 896, 897, 963, 987, 1006, 1020], "ζ = 1/4*": [20, 40, 40, 90, 102, 109, 115, 123, 127, 150, 188, 196, 209, 217, 225, 237, 247, 268, 281, 282, 290, 290, 310, 323, 336, 348, 366, 370, 375, 400, 424, 429, 431, 437, 443, 459, 617, 619, 690, 706, 734, 875, 895, 901, 965, 987, 1006, 1016], "ζ = 1/2": [68, 68, 93, 93, 107, 107, 115, 115, 182, 182, 188, 188, 212, 212, 237, 237, 264, 264, 270, 270, 309, 309, 321, 321, 338, 338, 350, 350, 410, 410, 414, 414, 431, 431, 438, 438, 658, 658, 663, 663, 838, 838, 899, 899, 975, 975, 1010, 1010]}}, "density_of_states": {"bin_width_cm-1": 100, "percent_of_modes": [8, 16, 18, 19, 13, 0, 8, 2, 6, 5, 4], "percent_imaginary": 0.1}, "mean_frequency_cm-1": null, "zero_point_energy_meV_per_atom": null, "vibrational_entropy_J_per_K_mol_atoms": null, "isochoric_heat_capacity_J_per_K_mol_atoms": null}, "measured": ["Measured on MoO3 (α, orthorhombic, Pnma): highest zone-centre phonon 995 cm⁻¹ (powder, Raman-active modes only, Raman scattering).", "Measured on MoO3 (orthorhombic alpha, Pnma): highest zone-centre phonon 994 cm⁻¹ (powder, micro-Raman)."], "structure": {"cell": {"a": 8.363, "b": 4.878, "c": 5.328, "beta": 112.34}, "sites": [["Mo", "2a", 0, 0.23, 0], ["Mo", "2a", 0.4989, 0.2696, 0.2446], ["O", "2a", -0.024, 0.5398, 0.1695], ["O", "2a", 0.107, -0.0299, 0.8019], ["O", "2a", 0.2937, 0.39, 0.1203], ["O", "2a", 0.482, 0.0244, 0.9339], ["O", "2a", 0.6026, 0.5064, 1.0299], ["O", "2a", 0.8024, 0.0815, 0.8817]], "relaxed_in": "r²SCAN+rVV10", "starting_structure": "a calculated one from the Materials Project"}, "ground_state": {"method": "r²SCAN+rVV10", "program": "our DFT code", "energy_above_hull_meV_per_atom": 79, "magnetic_order": "none"}, "notes_on_the_results": {"notes": ["There are imaginary modes at 1 of the 8 wavevectors that were calculated. The lowest calculated mode is 20i cm⁻¹ at q = (1/2, 0, 0). It has 68% of its kinetic energy on Mo and 32% on O, and moves the atoms mostly along b. So the crystal would probably distort at 0 K, unless zero-point motion prevents it. Heat can make such a structure stable, which harmonic phonons can't show.", "The optical frequencies at Γ are without the shift of the longitudinal modes, which takes none above the highest.", "The sums over the modes don't count as values, since they need every mode to be real. With every imaginary mode, which is 0.1% of all, taken as a real one of the same size, the sums over the zone give a mean frequency of 406 cm⁻¹, a zero-point energy of 75.5 meV per atom, and at 298 K an entropy of 19.1 and a heat capacity of 18.0 J/(K·mol of atoms). The lowest gap in the spectrum runs from 466 to 596 cm⁻¹.", "The remaining notes are on the crystal's structure and ground state.", "The crystal's relaxation moved far from the starting structure.", "The crystal lies 79 meV per atom above another structure of this formula, in space group P2_1/c.", "Another structure of this formula, a measured one (COD 9014987) in space group Pnma, lies 55 meV per atom below the crystal."]}, "run_times": {"this_property": ["Our DFT code, r²SCAN+rVV10 single point, 217 runs: from 6 s (16 atoms, 128 k-points) to 30 s (32 atoms, 64 k-points) on 16 vCPUs (AMD EPYC), summing to 76 min.", "Our DFT code, r²SCAN DFPT permittivity and Born charges with their ground state (16 atoms, 72 k-points, further k-points of its own for the field's response): 60 s on 16 vCPUs (AMD EPYC).", "phonopy, phonon spectrum and thermal properties from given force constants (16 atoms): 13 s on 4 vCPUs (Intel Xeon).", "phonopy, phonon density of states from given force constants (16 atoms): 5 s on 4 vCPUs (Intel Xeon).", "phonopy, phonon dispersion from given force constants (16 atoms): 1 s on 4 vCPUs (Intel Xeon).", "Together these used 21 vCPU-hours."]}}